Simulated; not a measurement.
{"formula": "Cs2NaTlBr6", "space_group": "Fm-3m", "property": "Bader charges", "method": {"name": "r²SCAN+rVV10, with Bader's analysis of the density", "program": "our DFT code", "known_error": "In our tests on over 100 crystals, our DFT code's and VASP's mean charges of an element differed by 0.01 e in the median, and by about 0.3 e at most, in perchlorates, where our DFT code's match a calculation with all the electrons."}, "notes": ["A Bader charge is not an oxidation state: in a salt it's usually smaller, and in an alloy it also counts how the atoms share the space.", "Our own script averages the atoms' charges, and gives any maximum of the density on a bond between two like atoms of a non-metal or metalloid to those atoms.", "The values leave out spin–orbit coupling.", "The remaining notes are on the crystal's structure and ground state.", "The gap of a halide in r²SCAN+rVV10 is typically 25 to 35% too narrow, by our tests."], "values": {"mean_charges_e": {"Cs": 0.87, "Na": 0.87, "Tl": 1.19, "Br": -0.63}, "mean_basin_volumes_Å3": {"Cs": 40.5, "Na": 8.9, "Tl": 18.8, "Br": 39.8}}, "structure": {"cell": {"a": 11.157}, "sites": [["Cs", "8c", 0.25, 0.25, 0.25], ["Na", "4a", 0, 0, 0], ["Tl", "4b", 0.5, 0.5, 0.5], ["Br", "24e", 0.2546, 0, 0]], "relaxed_in": "r²SCAN+rVV10", "starting_structure": "a calculated one from the Materials Project"}, "ground_state": {"method": "r²SCAN+rVV10", "program": "our DFT code", "energy_above_hull_meV_per_atom": 9, "magnetic_order": "none"}, "run_times": {"this_property": ["Our DFT code, r²SCAN+rVV10 single point with Bader charges (10 atoms, 5×5×5 k-mesh): 9 s on 4 vCPUs (AMD EPYC)."]}}